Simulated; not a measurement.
{"formula": "Zn", "space_group": "P6_3/mmc", "property": "relaxed structure and ground state", "method": {"name": "r²SCAN-L", "program": "VASP 6.6.1", "in_general": "The crystal is relaxed with density functional theory in VASP, a plane-wave PAW code, using r²SCAN-L, a meta-GGA functional that takes the density's Laplacian in place of the orbitals' kinetic energy, with spin. DFT starts from a learned potential's guess (PET-MAD or PET-OMat) where that lies near the starting structure, and from the starting structure too where the guess goes far. A few collinear magnetic orders are tried wherever a moment survives, and the relaxation keeps the starting symmetry unless such an order lowers it. All this is at 0 K, for perfectly ordered crystals, without zero-point energy, spin–orbit coupling, a Hubbard U or long-range dispersion forces. VASP gives the energies, forces and stresses, and our own optimiser moves the atoms and the cell, with the stress corrected for the finite cutoff. With moments it converges badly in VASP at these settings. In our tests on 16 small magnets a tenth of its runs failed, and only four crystals had a result after four or more hours on 16 CPUs. Four elements that it doesn't take here converged in it to energies that seem too low by over 0.1 eV per atom, and a compound could do the same."}, "structure": {"cell": {"a": 2.581, "c": 5.277}, "sites": [["Zn", "2c", "1/3", "2/3", 0.25]], "relaxed_in": "r²SCAN-L", "starting_structure": "a measured one from the Crystallography Open Database", "before_relaxation": {"space_group": "P6_3/mmc", "cell": {"a": 2.665, "c": 4.947}, "sites": [["Zn", "2c", "1/3", "2/3", 0.25]]}}, "values": {"volume_Å3_per_atom": 15.22, "density_g_per_cm3": 7.14, "formation_energy_eV_per_atom": -0.003, "band_gap_eV": 0.0, "magnetic_order": "none"}, "measured": ["Measured at an unlisted temperature: a = 2.665 Å and c = 4.947 Å (Wyckoff, Crystal Structures, volume 1, 1963; COD 9008522). The relaxed volume is 0.1% larger."], "notes_on_the_results": {"notes": ["Relaxed Zn: space group P6_3/mmc, 2 atoms in the primitive cell, 15.22 Å³ per atom, 7.14 g/cm³", "Neighbours: Zn has 12 Zn (6 at 2.58 and 6 at 3.03 Å) [distorted anticuboctahedron].", "DFT ends in this structure both from the starting structure and from a learned potential's guess.", "Formation energy: −0.003 eV per atom, from hcp Zn (space group P6_3/mmc).", "Magnetism: no moments. No lower state came from starting with parallel spins.", "Band gap (r²SCAN-L): none, so it is a metal. The density of states at the Fermi level, averaged over about 0.1 eV, is 0.19 per eV per atom."]}, "run_times": {"this_calculation": ["VASP, r²SCAN-L single point, 6 runs (2 atoms, light settings): from 47 s (196 k-points, spin-polarised) to 60 s (1,800 k-points, spin-polarised) on 4 vCPUs, summing to 5.3 min.", "The learned potential PET-OMat, finite-difference Hessian to precondition DFT's relaxation, 8 runs (2 atoms): 8 to 11 s each on 4 vCPUs, summing to 77 s.", "VASP, r²SCAN-L relaxation, 6 runs (2 atoms): from 3.8 min (847 k-points, 6 steps) to 58 min (1,800 k-points, 10 steps) on 4 vCPUs (AMD EPYC), summing to 2.5 h.", "VASP, r²SCAN-L relaxation, 2 runs (2 atoms, 4,400 k-points): 16 min (6 steps) and 17 min (9 steps) on 16 vCPUs (AMD EPYC).", "VASP, r²SCAN-L single point with band energies (2 atoms, 1,800 k-points, bands at 272 k-points): 2.4 min on 4 vCPUs (Intel Xeon).", "Together these used 19 vCPU-hours."]}}